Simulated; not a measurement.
{"series": "Permittivity and gap: perovskite SrTiO₃ with 4 M for Sr in 8 formula units, with its cations in a quasi-random order, as a (110) film clamped to the lattice of SrRuO₃", "what_changes": "M", "about": "These values are gathered from the members' own records, and the series may have further members that aren't given here. A pair of members is compared in the methods that have both. The methods disagree on it if two put it in opposite orders, each by more than any stated margin, and it's otherwise too close to tell if one is within that margin. Signs are counted likewise. A percentage is null where the mean size is within the margin. Agreement between methods doesn't show that they're right.", "quantities": [{"quantity": "1000 over the static permittivity normal to the film", "methods_and_checks": ["DFT in VASP at 0 K, in small ordered cells, from structures that the learned potential PET-MAD proposed. Each functional has its own relaxations. A ferroelectric cell's permittivity is that of one frozen domain. So a dopant or strain that makes it more polar can lower it here, and yet raise it at room temperature, by bringing the Curie point nearer. No such permittivity has a check against measurements. Of the checks against measurements that bear on such cells, r²SCAN+rVV10 passed 2 and missed 4, as the members' records say. It missed the check of changes with doping and alloying. A doped cell is one arrangement in one shape of cell, either of which can decide the sign of a change. Undoped SrTiO₃ is slightly ferroelectric here in r²SCAN+rVV10 and PBEsol, but not in the LDA, so a change that undoes this can raise its permittivity. The real crystal isn't polar even when cold, because of its ions' quantum motion, which is left out here."], "members": [{"member": "Ba", "note": "As the cell repeats, its added Ba atoms form an endless network of sites under 4 Å apart. By formal charges, its ions' shifts give a polarisation in µC/cm² of 16.3 in r²SCAN+rVV10, 17.3 in PBEsol and 11.4 in the LDA. Its own record lists a doubt.", "r²SCAN+rVV10": 14.7, "PBEsol": 14.3, "LDA": 6.7}, {"member": "Ca", "note": "As the cell repeats, its added Ca atoms form an endless network of sites under 4 Å apart. Its own record lists a doubt."}]}, {"quantity": "1000 over the mean static permittivity", "methods_and_checks": ["DFT in VASP at 0 K, in small ordered cells, from structures that the learned potential PET-MAD proposed. Each functional has its own relaxations. A ferroelectric cell's permittivity is that of one frozen domain. So a dopant or strain that makes it more polar can lower it here, and yet raise it at room temperature, by bringing the Curie point nearer. No such permittivity has a check against measurements. Of the checks against measurements that bear on such cells, r²SCAN+rVV10 passed 2 and missed 4, as the members' records say. It missed the check of changes with doping and alloying. A doped cell is one arrangement in one shape of cell, either of which can decide the sign of a change. Undoped SrTiO₃ is slightly ferroelectric here in r²SCAN+rVV10 and PBEsol, but not in the LDA, so a change that undoes this can raise its permittivity. The real crystal isn't polar even when cold, because of its ions' quantum motion, which is left out here."], "members": [{"member": "Ba", "note": "As the cell repeats, its added Ba atoms form an endless network of sites under 4 Å apart. By formal charges, its ions' shifts give a polarisation in µC/cm² of 16.3 in r²SCAN+rVV10, 17.3 in PBEsol and 11.4 in the LDA. Its own record lists a doubt.", "LDA": 4.8}, {"member": "Ca", "note": "As the cell repeats, its added Ca atoms form an endless network of sites under 4 Å apart. Its own record lists a doubt."}]}, {"quantity": "the permittivity between fields of ±1 MV/cm normal to the film", "methods_and_checks": ["DFT in VASP at 0 K, in small ordered cells, from structures that the learned potential PET-MAD proposed. Each functional has its own relaxations. Of the checks against measurements that bear on such cells, r²SCAN+rVV10 passed none and missed 1, as the members' records say. A doped cell is one arrangement in one shape of cell, either of which can decide the sign of a change."], "members": [{"member": "Ba", "note": "As the cell repeats, its added Ba atoms form an endless network of sites under 4 Å apart. The field switches it in every functional. Its own record lists a doubt.", "r²SCAN+rVV10": 349.0, "PBEsol": 363.0, "LDA": 304.0}, {"member": "Ca", "note": "As the cell repeats, its added Ca atoms form an endless network of sites under 4 Å apart. The field switches it in the LDA. Its own record lists a doubt."}]}, {"quantity": "the gap, in eV", "methods_and_checks": ["DFT in VASP at 0 K, in small ordered cells, from structures that the learned potential PET-MAD proposed. Each functional has its own relaxations, but for the hybrids and any G₀W₀, which are on the r²SCAN+rVV10 structures. Of the checks against measurements that bear on such cells, HSE06 passed 1 and missed none, as the members' records say. A doped cell is one arrangement in one shape of cell, either of which can decide the sign of a change."], "members": [{"member": "Ba", "note": "As the cell repeats, its added Ba atoms form an endless network of sites under 4 Å apart. Its own record lists a doubt.", "r²SCAN+rVV10": 2.37, "PBEsol": 1.98, "LDA": 1.87, "HSE06": 3.48, "dielectric-dependent hybrid": 3.41}, {"member": "Ca", "note": "As the cell repeats, its added Ca atoms form an endless network of sites under 4 Å apart. Its own record lists a doubt.", "r²SCAN+rVV10": 2.46, "PBEsol": 2.09, "LDA": 2.08, "HSE06": 3.61, "dielectric-dependent hybrid": 3.61}], "agreement": {"margin": 0.02, "all methods": {"on_each_member's_sign": {"agree": 2, "disagree": 0}, "on_each_pair's_order": {"agree": 1, "disagree": 0}}, "PBEsol against r²SCAN+rVV10": {"on_each_member's_sign": {"agree": 2, "disagree": 0}, "on_each_pair's_order": {"agree": 1, "disagree": 0}, "mean_difference": -0.38, "mean_absolute_difference_as_percent_of_the_mean_size": 15.7, "mean_absolute_difference_in_changes_between_members_as_percent_of_their_mean_size": 22.2}, "LDA against r²SCAN+rVV10": {"on_each_member's_sign": {"agree": 2, "disagree": 0}, "on_each_pair's_order": {"agree": 1, "disagree": 0}, "mean_difference": -0.44, "mean_absolute_difference_as_percent_of_the_mean_size": 18.2, "mean_absolute_difference_in_changes_between_members_as_percent_of_their_mean_size": 133.3}, "HSE06 against r²SCAN+rVV10": {"on_each_member's_sign": {"agree": 2, "disagree": 0}, "on_each_pair's_order": {"agree": 1, "disagree": 0}, "mean_difference": 1.13, "mean_absolute_difference_as_percent_of_the_mean_size": 46.8, "mean_absolute_difference_in_changes_between_members_as_percent_of_their_mean_size": 44.4}, "dielectric-dependent hybrid against r²SCAN+rVV10": {"on_each_member's_sign": {"agree": 2, "disagree": 0}, "on_each_pair's_order": {"agree": 1, "disagree": 0}, "mean_difference": 1.09, "mean_absolute_difference_as_percent_of_the_mean_size": 45.3, "mean_absolute_difference_in_changes_between_members_as_percent_of_their_mean_size": 122.2}}}]}